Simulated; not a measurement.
{"formula": "IrO3", "space_group": "P6_322", "property": "surface energy and work function", "of": {"face": "(1 0 -1 0)", "termination": "half a plane of O, with IrO2 at 1.37 Å beneath it as cut"}, "method": {"name": "r²SCAN on a slab", "program": "dft", "known_error": "In our r²SCAN tests, work functions were 0.2 eV too low on average and up to 0.7 (37 faces of 16 crystals), and five elements' mean surface energies within 21% of measurement; compounds' are untested."}, "notes": ["The surface stress is rough: in our test on one face of a metal, it went from 0.8 to 1.9 N/m with the mesh and the thickness.", "The cut leaves half of one plane on each side, and a face that ends in a whole plane can have very different values.", "The cut breaks 9.8 Ir–O (1.90 Å) bonds per nm², for the two new faces together.", "The slab is bare and stoichiometric. A learned potential (PET-OMat) chose its cut and starting positions, from which r²SCAN relaxed it. A reconstruction may have been missed, and no other thickness was tried.", "The values leave out spin–orbit coupling."], "caution": "Some of these results are doubtful; see the notes after them.", "structure": {"cell": {"a": 4.719, "c": 4.338}, "sites": [["Ir", "2c", "1/3", "2/3", 0.25], ["O", "6g", 0.3378, 0, 0]], "relaxed_in": "r²SCAN", "starting_structure": "a calculated one from the Alexandria database", "slab": {"atoms": 24, "thickness_A": 12.3, "surface_cell": {"a": 4.34, "b": 4.72, "gamma": 90.0}}}, "values": {"surface_energy_J_per_m2": 1.11, "work_function_eV": 7.09, "tensile_surface_stress_averaged_over_directions_N_per_m": -0.7, "outer_atoms_move_out_from_slab_middle_A": {"O": 0.31}}, "ground_state": {"method": "r²SCAN", "program": "dft", "energy_above_hull_meV_per_atom": 106, "magnetic_order": "none"}, "notes_on_the_results": {"notes": ["Relaxing moves O atoms by up to 1.3 Å, so the values are of a face that has rearranged, and may no longer end as it was cut."]}, "run_times": {"this_property": ["The learned potential PET-OMat, first guess at the structure, which DFT may not use (8 atoms): 10 s on 4 vCPUs (AMD EPYC).", "The learned potential PET-OMat, screening and relaxations of candidate slabs, 3 runs (at most 112 atoms): from 65 s (1 face) to 4.8 min (12 faces) on 16 vCPUs, summing to 7.8 min.", "r²SCAN relaxation in a fixed cell, 4 runs (cell with vacuum): from 38 s (24 atoms, 72 k-points, 6 steps) to 5.7 min (64 atoms, 32 k-points, 11 steps) on 16 vCPUs (Intel Xeon), summing to 13 min.", "r²SCAN single point, 6 runs: from 30 s (16 atoms, 1,260 k-points) to 2.7 min (32 atoms, 108 k-points, cell with vacuum) on 16 vCPUs (Intel Xeon), summing to 9.2 min.", "r²SCAN single point, 2 runs (8 atoms): 59 s (2,496 k-points) and 1.8 min (2,376 k-points) on 4 vCPUs (Intel Xeon).", "Together these used 8.1 vCPU-hours.", "These runs were for 4 cuts of its faces together."]}}